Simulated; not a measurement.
{"formula": "Mn2P3", "space_group": "C2/m", "property": "orbital make-up of the electronic states", "method": {"name": "r²SCAN, with Löwdin's projections of the states", "program": "our DFT code", "known_error": "In our tests on 61 crystals, our DFT code and VASP agreed within 0.05 eV on a centre and 1 point on a share nine times in ten, but another choice of orbitals often changes a share by 10 to 60% of itself, and typically moves a centre by 0.1 eV, or by 0.3 for an early metal's d and 0.7 for a metal's p."}, "notes": ["Our DFT code projects the states on free atoms' orbitals, made orthogonal by Löwdin's method, and our own script averages over energy, so counts and shares are approximate.", "A shell's centre is the mean energy of the middle 80% of its filled states, over all its element's atoms, and its marks are the means around their 10% and 90% points. Its count includes its share of the bonds, so a formally empty shell has one too.", "Energies are from the Fermi level, and states are counted down to −12 eV, or −17 for P 3p. A shell may have gaps between its marks, so its centre is a mean and needn't be a level. Weight in a distant band can pull a mark far out, and the centre too.", "Densities of states are of both spins, and are converged to about 5%, except beside narrow peaks and in dips. Those at the Fermi level are averaged over about 0.1 eV, so beside a steep edge they take in its tail.", "The rest of the states lies in shells that aren't named, such as most elements' outer s, or in no orbital, as between the atoms. Most metals' empty p shells aren't projected on, so their neighbours' counts and shares take in part of that weight.", "The remaining notes are on the crystal's structure and ground state.", "r²SCAN can give a metal moments that are too large, or that the real one lacks, and can choose the wrong order."], "values": {"filled_shells": {"Mn 3d": {"electrons_per_atom": 5.9, "centre_eV": -2.91, "lower_mark_eV": -5.4, "upper_mark_eV": -1.1}, "P 3p": {"electrons_per_atom": 3.6, "centre_eV": -4.28, "lower_mark_eV": -8.1, "upper_mark_eV": -1.5}}, "states_at_the_fermi_level_per_eV_per_atom": 0.24, "mean_states_per_eV_per_atom_in_ranges_from_the_fermi_level": {"−1.5 to 0 eV": 0.42, "−0.3 to 0 eV": 0.22, "0 to 0.3 eV": 0.42, "0 to 1.5 eV": 0.57}, "shares_at_the_fermi_level_percent": {"Mn 3d": 70, "P 3p": 22, "the rest": 8}, "states_at_the_fermi_level_per_eV_per_atom_of_its_element": {"Mn 3d": 0.42, "P 3p": 0.086}}, "structure": {"cell": {"a": 11.453, "b": 3.336, "c": 8.407, "beta": 122.47}, "sites": [["Mn", "4i", 0.1399, 0, 0.3583], ["Mn", "4i", 0.2462, 0, 0.1331], ["P", "4i", 0.0992, 0, 0.8197], ["P", "4i", 0.3813, 0, 0.4642], ["P", "4i", 0.396, 0, 0.8681]], "relaxed_in": "r²SCAN", "starting_structure": "a calculated one from the Alexandria database"}, "ground_state": {"method": "r²SCAN", "program": "our DFT code", "energy_above_hull_meV_per_atom": 66, "magnetic_order": "antiferromagnetic"}, "notes_on_the_results": {"notes": ["Within 1.5 eV of the Fermi level the density of states, per eV and atom and averaged over about 0.1 eV, is highest (0.88) at +0.75 eV. It stays above half of that from +0.12 to +0.97 eV. Within 1.5 eV of the Fermi level it is lowest (0.19) at −0.35 eV."]}, "run_times": {"this_property": ["Our DFT code, r²SCAN single point with density of states (10 atoms, 12×12×12 k-mesh, 21×21×21 k-mesh for the density of states, spin-polarised): 8.1 min on 16 vCPUs (AMD EPYC)."]}}